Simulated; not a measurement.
{"material": "amorphous Ge₃₆Se₆₄", "family": "chalcogenide glasses", "design": {"Ge": 36, "As": 0, "Sb": 0, "Si": 0, "Ga": 0, "chalcogens": {"Se": 100}}, "nominal_atomic_percent": {"Ge": 36, "Se": 64.0}, "method": "A learned potential (a NEP fitted to r²SCAN-D3) cooled 16 melts of about 400 atoms from 1400 K at 0.5 K/ps in LAMMPS. The melts were cooled under 0.1 GPa, which was then released. The densities and neighbours are the potential's, at 300 K, over the 16 that stayed amorphous. The mean coordination counts an atom's neighbours, which lie within 1.18 times the sum of the covalent radii. The neighbours are counted in the same way. The rest are means over small cells, which the potential quenched faster. r²SCAN-D3 in the DFT code relaxed the atoms without spin, in a cell whose volume the potential had set, and HSE06 was run on the result. A gap lies between a cell's highest filled and lowest empty levels at Γ. The gap without tail states leaves about four orbitals per hundred atoms out of each band. The formation energy is from the elements' crystals, with no correction. The quench is many orders of magnitude faster than any real melt's, and the glass has no hydrogen or pores, so a deposited film may be denser or lighter. This composition may crystallise or unmix when it is really melted. In tests r²SCAN-D3 lowered the potential's resting cells by 20 to 75 meV/atom, so the potential's structures are approximate.", "check_against_measurements": {"summary": "This method's density was compared with 44 bulk chalcogenide glasses. It was 5% low on average and 12% low at worst, and a change between any two was off by 4.4% (root mean square). Between like glasses of one series it did no better than keeping the volume of an atom constant. The error follows the composition, for a reason that is unchecked. Ge–As–Se glasses with at most 25% Ge and at least 60% Se were 6 to 10% too light and GeS₂ 12%, while selenides with 33 to 40% Ge were within 2%, glasses with Ga within about 3%, and tellurides 0 to 5% too light. The number density is the same quantity over the known mean mass, so it has the same errors. No deposited film was compared, and nor was any gap, formation energy or coordination number.", "properties": {"density": {"bar": "met", "least_change_taken_as_resolved": "13%"}, "number density": {"bar": "met", "least_change_taken_as_resolved": "13%"}}}, "density_g_per_cm3": {"mean": 4.139, "standard_error": 0.013}, "atoms_per_nm3": {"mean": 32.502, "standard_error": 0.104}, "mean_coordination": {"mean": 2.718, "standard_error": 0.004}, "formation_energy_ev_per_atom": {"mean": -0.183, "standard_error": 0.004}, "r2scan_gap_ev": {"mean": 0.915, "standard_error": 0.153}, "r2scan_gap_without_tail_states_ev": {"mean": 1.657, "standard_error": 0.059}, "hse06_gap_ev": {"mean": 1.337, "standard_error": 0.159}, "hse06_gap_without_tail_states_ev": {"mean": 2.185, "standard_error": 0.062}, "each_glass_density_g_per_cm3": [4.118, 4.181, 4.164, 4.142, 4.136, 4.157, 4.081, 4.14, 4.061, 4.199, 4.228, 4.139, 4.207, 4.037, 4.143, 4.09], "neighbours": {"Ge": {"Ge": {"number": 0.096, "distance_angstrom": 2.545}, "Se": {"number": 3.709, "distance_angstrom": 2.419}}, "Se": {"Ge": {"number": 2.086, "distance_angstrom": 2.419}, "Se": {"number": 0.02, "distance_angstrom": 2.377}}}, "small_cells": {"asked": 6, "relaxed": 6, "with_hse06": 6, "whose_relaxation_ended_early": 0, "with_crystalline_order": 0}, "run_times": ["a learned potential's quench at 0.5 K/ps in LAMMPS, 4 melts to a run, 4 runs (400 atoms): 4,431 to 4,591 s each on 4 vCPUs (Intel Xeon).", "a learned potential's quench of 6 small cells in LAMMPS (80 atoms): 160 s on 4 vCPUs (Intel Xeon).", "r²SCAN-D3 relaxation, 6 runs (80 to 81 atoms): 70 to 404 s each on 16 vCPUs (AMD EPYC).", "r²SCAN-D3 single point, 6 runs (80 to 81 atoms): 10 to 28 s each on 16 vCPUs (AMD EPYC, Intel Xeon).", "HSE06 single point, 6 runs (80 to 81 atoms): 31 to 98 s each on 16 vCPUs (AMD EPYC, Intel Xeon)."]}